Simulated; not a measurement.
{"formula": "ZnO", "space_group": "R3m", "property": "lattice thermal conductivity", "of": {"temperature_K": 300}, "method": {"name": "the phonons' Boltzmann equation with three-phonon, four-phonon and isotope scattering, and wave-like tunnelling between branches, on forces from r²SCAN", "program": "The DFT code, phono3py 4.13 and FourPhonon 1.3, with our own scripts for the force constants", "known_error": "In our test of r²SCAN near 300 K on 44 crystals that are bonded in three dimensions, it lay typically 13% above single crystals' measured values and 50% above polycrystals', and one in ten was off by a factor of 2."}, "notes": ["The conductivity is a mean over directions, for the perfect lattice as it is at 0 K, whether or not that survives to this temperature.", "The force constants were fitted to the forces in 170 randomly displaced supercells, with Born charges found by perturbation theory with r²SCAN.", "The strongest bonds set the cubic forces' share, which says little of a loosely held atom.", "The carriers' medians are weighted by the heat that each mode carries, and that of the free path needn't be the product of the other two. These medians follow whichever modes still carry the heat, so more scattering can raise them.", "Branches are counted from the lowest at each wavevector.", "The phonons' mesh has 1,521 wavevectors, and a listed mode's share of the heat is that of all its equivalent wavevectors together. The modes nearest Γ also stand for the longer waves that the mesh misses, so their shares, and those of the lowest frequencies, depend on the mesh. The four-phonon rates are sampled at random, so the lifetime and share of a mode that is scattered mostly that way can be far off.", "Tunnelling between branches is in the conductivity, and is left out of the shares of the heat and of the medians.", "The grains' walls are taken to scatter every phonon. The values by axis within one grain include tunnelling.", "An element's sites are numbered in the order in which the structure lists them.", "Wavevectors q are in the reciprocal axes of the conventional cell.", "The remaining notes are on the crystal's structure and ground state.", "The gap of an oxide of Zn, Cd, In or tetravalent Sn in r²SCAN is often half the real one."], "values": {"conductivity_W_per_m_K": 39, "conductivity_by_axis_W_per_m_K": {"a": 39, "b": 39, "c": 38}, "isotopically_pure_conductivity_W_per_m_K": 43, "conductivity_in_100_nm_grains_W_per_m_K": 19, "conductivity_by_axis_within_one_100_nm_grain_W_per_m_K": {"a": 19, "b": 19, "c": 18}, "frequency_below_which_heat_is_carried_in_100_nm_grains_cm-1": {"50%": 104, "90%": 201}, "percent_of_heat_by_the_lowest_three_branches_in_100_nm_grains": 39, "lattice_thermal_diffusivity_mm2_per_s": 14, "isochoric_heat_capacity_MJ_per_m3_K": 2.81, "heat_carriers": {"median_free_path_nm": 110, "median_speed_km_per_s": 2.8, "median_lifetime_ps": 40, "percent_of_heat_capacity_that_carries_half_the_heat": 2.2}, "frequency_below_which_heat_is_carried_cm-1": {"50%": 73, "90%": 162}, "percent_of_heat_by_frequency_cm-1": {"0 to 25": 7, "25 to 50": 14, "50 to 75": 31, "75 to 100": 16, "100 to 125": 12, "125 to 150": 8, "150 to 175": 5, "175 to 200": 3, "200 to 225": 2, "over 225": 3}, "percent_of_heat_by_branch": {"1": 15, "2": 18, "3": 23, "4": 9, "5": 7, "6": 4, "7 to 24": 25}, "modes_that_carry_the_most_heat": [{"branch": 3, "at": "q = (1/13, 0, 0)", "equivalent_wavevectors": 6, "frequency_cm-1": 57, "speed_km_per_s": 6.1, "lifetime_ps": 120, "percent_of_heat": 4.5}, {"branch": 3, "at": "q = (1/13, 0, 1/3)", "equivalent_wavevectors": 6, "frequency_cm-1": 57, "speed_km_per_s": 5.7, "lifetime_ps": 130, "percent_of_heat": 3.7}, {"branch": 3, "at": "q = (0, 1/13, 1/3)", "equivalent_wavevectors": 6, "frequency_cm-1": 63, "speed_km_per_s": 6.1, "lifetime_ps": 87, "percent_of_heat": 2.8}, {"branch": 3, "at": "q = (0, 0, 1/3)", "equivalent_wavevectors": 2, "frequency_cm-1": 23, "speed_km_per_s": 6.5, "lifetime_ps": 530, "percent_of_heat": 2.2}, {"branch": 5, "at": "q = (0, 1/13, 2/3)", "equivalent_wavevectors": 6, "frequency_cm-1": 71, "speed_km_per_s": 5.9, "lifetime_ps": 77, "percent_of_heat": 1.8}, {"branch": 4, "at": "q = (1/13, 0, 2/3)", "equivalent_wavevectors": 6, "frequency_cm-1": 65, "speed_km_per_s": 5.5, "lifetime_ps": 89, "percent_of_heat": 1.8}, {"branch": 2, "at": "q = (1/13, 0, 1/3)", "equivalent_wavevectors": 6, "frequency_cm-1": 28, "speed_km_per_s": 2.8, "lifetime_ps": 190, "percent_of_heat": 1.3}, {"branch": 3, "at": "q = (0, 0, 2/3)", "equivalent_wavevectors": 2, "frequency_cm-1": 46, "speed_km_per_s": 6.4, "lifetime_ps": 240, "percent_of_heat": 1.2}], "heat_capacity_weighted_anharmonic_linewidth_percent_of_frequency": 0.74, "cubic_forces_at_classical_thermal_displacements_percent_of_harmonic": 22, "four_phonon_percent_of_heat_carrying_phonons_scattering": 16, "tunnelling_percent_of_conductivity": 1}, "measured": ["Measured on ZnO (wurtzite, P63mc): thermal conductivity 0.54 W/(cm K) (300 K).", "Measured on ZnO (wurtzite, P63mc): thermal conductivity 60 W/(m K) (in the basal plane).", "Measured on ZnO (P63mc): thermal conductivity 54 W/(m K) (single crystal, along c, 300 K).", "Measured on ZnO (wurtzite, P63mc): thermal conductivity 60 W/(m K) (300 K).", "Measured on ZnO (P63mc): thermal conductivity 60 W/(m K) (ceramic, 298 K, 0.5% porosity)."], "structure": {"cell": {"a": 3.226, "c": 31.421}, "sites": [["Zn", "3a", 0, 0, 0], ["Zn", "3a", 0, 0, 0.1666], ["Zn", "3a", 0, 0, 0.4167], ["Zn", "3a", 0, 0, 0.5832], ["O", "3a", 0, 0, 0.0629], ["O", "3a", 0, 0, 0.2294], ["O", "3a", 0, 0, 0.4795], ["O", "3a", 0, 0, 0.6461]], "relaxed_in": "r²SCAN", "starting_structure": "a calculated one from the Open Quantum Materials Database"}, "ground_state": {"method": "r²SCAN", "program": "dft", "energy_above_hull_meV_per_atom": 0, "magnetic_order": "none"}, "notes_on_the_results": {"notes": ["The conductivity would be 21% higher without four-phonon scattering, and 1% lower in the relaxation-time approximation.", "Our own correction for the longest sound waves, which phono3py's mesh samples poorly, gives 7% of the conductivity.", "By the fitted force constants, the lowest optical mode at Γ is 67 cm⁻¹, moving the atoms mostly perpendicular to c, with 84% of its kinetic energy on Zn (46% on Zn1 and 37% on Zn2) and 16% on O; and the lowest mode of the waves that double the cell, at q = (0, 0, 3/2), is 38 cm⁻¹, moving the atoms mostly perpendicular to c, with 81% of its kinetic energy on Zn (39% on Zn2 and 23% on Zn3) and 19% on O. Under 40 cm⁻¹ the fit can be off by tens of cm⁻¹, and can hide a weak instability. A mode can be low because its atoms are heavy, so these shares needn't show which atom is held most loosely.", "A separate calculation of its harmonic spectrum, by frozen waves, found no imaginary mode at its own wavevectors."]}, "run_times": {"this_property": ["Drawing of randomly displaced supercells: 2 s on 4 vCPUs (AMD EPYC).", "r²SCAN single point, 142 runs: from 5 s (24 atoms, 18 k-points) to 24 s (32 atoms, 20 k-points) on 4 vCPUs (AMD EPYC), summing to 34 min.", "r²SCAN single point, 32 runs: from 5 s to 11 s (both of those: 40 atoms, 20 k-points) on 16 vCPUs (AMD EPYC), summing to 4.7 min.", "r²SCAN DFPT permittivity and Born charges with their ground state (8 atoms, 256 k-points, 1,024-point k-mesh for the density and further k-points of its own for the field's response): 60 s on 16 vCPUs (AMD EPYC).", "phono3py and FourPhonon, phonon Boltzmann transport with three-phonon scattering and randomly sampled four-phonon processes, after a fit of force constants to given forces (8 atoms, 1,521 three-phonon q-points): 2.6 min on 16 vCPUs (AMD EPYC).", "Together these used 4.5 vCPU-hours."]}}